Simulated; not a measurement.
{"series": "A molecule breaks one of a surface atom's bonds (the etchant: H₂O; the surface: Si₀.₅Ge₀.₅(100)-(2×1), with one H on each dimer atom; the site: 2; the bond: to *Ge (a back bond); the atom's end groups: (OH); the atom's bonds to the solid: 3)", "what_changes": "the proton's relay", "about": "These values are gathered from the members' own records, and the series may have further members that aren't given here. A pair of members is compared in the methods that have both. The methods disagree on it if two put it in opposite orders, each by more than any stated margin, and it's otherwise too close to tell if one is within that margin. Signs are counted likewise. A percentage is null where the mean size is within the margin. Agreement between methods doesn't show that they're right.", "quantities": [{"quantity": "the barrier from the lowest earlier minimum on the surface to the saddle, in eV", "methods_and_checks": ["Plane-wave PAW DFT on slabs in VASP 6.6.1, with no zero-point terms. A learned potential proposed the structures, r²SCAN+rVV10 converged them, and any other method is a single point on those. Where 17 saddles from the same search were set against experiments, mostly for small molecules on silicon and metals, r²SCAN+rVV10's energy from the gas was off by 0.38 eV on average (70% of their mean size), and too low in 16. Against seven measured activation energies of eliminations from silanes, halodisilanes and germanes in the gas, r²SCAN+rVV10 with zero-point terms was off by 0.18 eV on average (8%), and missed our mark on the changes between like reactions (0.28 eV off, or about 100% of their mean size). On those molecules ωB97M-V (7%) and CCSD(T) (5%) met our marks. The highest step of one atom's removal didn't predict the measured activation energies of eight whole etches of Si and SiO₂, and missed our mark. Three of those, all by halogens or their atoms, had a stage for which no path to a stable product was found, and the other five were off by 0.8 eV on average (about 80%). These checks, and any counts of repeated searches, are from calculations in our DFT code, another code. The quickest 26 of 28 steps that were searched afresh in both codes had the same sort of outcome, though in one a search found only a part of the path. Their r²SCAN+rVV10 barriers and other energies differed by a mean 0.018 eV (under 2%), and by at most 0.05 eV but for two reaction energies (0.13 and 0.28 eV), whose searches probably found different products. The other 2 weren't compared. RPBE has no dispersion term, so can put a state that dispersion binds, as it does a large adsorbed molecule, far too high. The methods' agreement is therefore also counted without it. A value “on a cluster” is a hybrid's on the slab, corrected to the named method on a cluster that is cut from it, and so isn't independent of that hybrid's."], "members": [{"member": "H₂O", "note": "Its own record lists a doubt.", "r²SCAN+rVV10": 1.51, "HSE06-D3(BJ)": 1.68, "rev-vdW-DF2": 1.47, "RPBE": 1.76, "ωB97M-V on a cluster": 1.7}, {"member": "none", "note": "Its own record lists a doubt.", "r²SCAN+rVV10": 1.47, "HSE06-D3(BJ)": 1.57, "rev-vdW-DF2": 1.43, "RPBE": 1.61, "ωB97M-V on a cluster": 1.55}], "agreement": {"margin": 0.03, "all methods but RPBE and ωB97M-V on a cluster": {"on_each_member's_sign": {"agree": 2, "disagree": 0}, "on_each_pair's_order": {"agree": 1, "disagree": 0}}, "all methods": {"on_each_member's_sign": {"agree": 2, "disagree": 0}, "on_each_pair's_order": {"agree": 1, "disagree": 0}}, "HSE06-D3(BJ) against r²SCAN+rVV10": {"on_each_member's_sign": {"agree": 2, "disagree": 0}, "on_each_pair's_order": {"agree": 1, "disagree": 0}, "mean_difference": 0.135, "mean_absolute_difference_as_percent_of_the_mean_size": 9.1, "mean_absolute_difference_in_changes_between_members_as_percent_of_their_mean_size": 175.0}, "rev-vdW-DF2 against r²SCAN+rVV10": {"on_each_member's_sign": {"agree": 2, "disagree": 0}, "on_each_pair's_order": {"agree": 1, "disagree": 0}, "mean_difference": -0.04, "mean_absolute_difference_as_percent_of_the_mean_size": 2.7, "mean_absolute_difference_in_changes_between_members_as_percent_of_their_mean_size": 0.0}, "RPBE against r²SCAN+rVV10": {"on_each_member's_sign": {"agree": 2, "disagree": 0}, "on_each_pair's_order": {"agree": 1, "disagree": 0}, "mean_difference": 0.195, "mean_absolute_difference_as_percent_of_the_mean_size": 13.1, "mean_absolute_difference_in_changes_between_members_as_percent_of_their_mean_size": 275.0}, "ωB97M-V on a cluster against r²SCAN+rVV10": {"on_each_member's_sign": {"agree": 2, "disagree": 0}, "on_each_pair's_order": {"agree": 1, "disagree": 0}, "mean_difference": 0.135, "mean_absolute_difference_as_percent_of_the_mean_size": 9.1, "mean_absolute_difference_in_changes_between_members_as_percent_of_their_mean_size": 275.0}}}, {"quantity": "the largest rise on the whole way from the reactants to the products, any desorption included, in eV", "methods_and_checks": ["Plane-wave PAW DFT on slabs in VASP 6.6.1, with no zero-point terms. A learned potential proposed the structures, r²SCAN+rVV10 converged them, and any other method is a single point on those. Where 17 saddles from the same search were set against experiments, mostly for small molecules on silicon and metals, r²SCAN+rVV10's energy from the gas was off by 0.38 eV on average (70% of their mean size), and too low in 16. Against seven measured activation energies of eliminations from silanes, halodisilanes and germanes in the gas, r²SCAN+rVV10 with zero-point terms was off by 0.18 eV on average (8%), and missed our mark on the changes between like reactions (0.28 eV off, or about 100% of their mean size). On those molecules ωB97M-V (7%) and CCSD(T) (5%) met our marks. The highest step of one atom's removal didn't predict the measured activation energies of eight whole etches of Si and SiO₂, and missed our mark. Three of those, all by halogens or their atoms, had a stage for which no path to a stable product was found, and the other five were off by 0.8 eV on average (about 80%). These checks, and any counts of repeated searches, are from calculations in our DFT code, another code. The quickest 26 of 28 steps that were searched afresh in both codes had the same sort of outcome, though in one a search found only a part of the path. Their r²SCAN+rVV10 barriers and other energies differed by a mean 0.018 eV (under 2%), and by at most 0.05 eV but for two reaction energies (0.13 and 0.28 eV), whose searches probably found different products. The other 2 weren't compared. RPBE has no dispersion term, so can put a state that dispersion binds, as it does a large adsorbed molecule, far too high. The methods' agreement is therefore also counted without it. A value “on a cluster” is a hybrid's on the slab, corrected to the named method on a cluster that is cut from it, and so isn't independent of that hybrid's."], "members": [{"member": "H₂O", "note": "Its own record lists a doubt.", "r²SCAN+rVV10": 1.51, "HSE06-D3(BJ)": 1.68, "rev-vdW-DF2": 1.47, "RPBE": 1.76, "ωB97M-V on a cluster": 1.7}, {"member": "none", "note": "Its own record lists a doubt.", "r²SCAN+rVV10": 1.47, "HSE06-D3(BJ)": 1.57, "rev-vdW-DF2": 1.43, "RPBE": 1.61, "ωB97M-V on a cluster": 1.55}], "agreement": {"margin": 0.03, "all methods but RPBE and ωB97M-V on a cluster": {"on_each_member's_sign": {"agree": 2, "disagree": 0}, "on_each_pair's_order": {"agree": 1, "disagree": 0}}, "all methods": {"on_each_member's_sign": {"agree": 2, "disagree": 0}, "on_each_pair's_order": {"agree": 1, "disagree": 0}}, "HSE06-D3(BJ) against r²SCAN+rVV10": {"on_each_member's_sign": {"agree": 2, "disagree": 0}, "on_each_pair's_order": {"agree": 1, "disagree": 0}, "mean_difference": 0.135, "mean_absolute_difference_as_percent_of_the_mean_size": 9.1, "mean_absolute_difference_in_changes_between_members_as_percent_of_their_mean_size": 175.0}, "rev-vdW-DF2 against r²SCAN+rVV10": {"on_each_member's_sign": {"agree": 2, "disagree": 0}, "on_each_pair's_order": {"agree": 1, "disagree": 0}, "mean_difference": -0.04, "mean_absolute_difference_as_percent_of_the_mean_size": 2.7, "mean_absolute_difference_in_changes_between_members_as_percent_of_their_mean_size": 0.0}, "RPBE against r²SCAN+rVV10": {"on_each_member's_sign": {"agree": 2, "disagree": 0}, "on_each_pair's_order": {"agree": 1, "disagree": 0}, "mean_difference": 0.195, "mean_absolute_difference_as_percent_of_the_mean_size": 13.1, "mean_absolute_difference_in_changes_between_members_as_percent_of_their_mean_size": 275.0}, "ωB97M-V on a cluster against r²SCAN+rVV10": {"on_each_member's_sign": {"agree": 2, "disagree": 0}, "on_each_pair's_order": {"agree": 1, "disagree": 0}, "mean_difference": 0.135, "mean_absolute_difference_as_percent_of_the_mean_size": 9.1, "mean_absolute_difference_in_changes_between_members_as_percent_of_their_mean_size": 275.0}}}, {"quantity": "the saddle's energy from the gas, in eV", "methods_and_checks": ["Plane-wave PAW DFT on slabs in VASP 6.6.1, with no zero-point terms. A learned potential proposed the structures, r²SCAN+rVV10 converged them, and any other method is a single point on those. Where 17 saddles from the same search were set against experiments, mostly for small molecules on silicon and metals, r²SCAN+rVV10's energy from the gas was off by 0.38 eV on average (70% of their mean size), and too low in 16. Against seven measured activation energies of eliminations from silanes, halodisilanes and germanes in the gas, r²SCAN+rVV10 with zero-point terms was off by 0.18 eV on average (8%), and missed our mark on the changes between like reactions (0.28 eV off, or about 100% of their mean size). On those molecules ωB97M-V (7%) and CCSD(T) (5%) met our marks. The highest step of one atom's removal didn't predict the measured activation energies of eight whole etches of Si and SiO₂, and missed our mark. Three of those, all by halogens or their atoms, had a stage for which no path to a stable product was found, and the other five were off by 0.8 eV on average (about 80%). These checks, and any counts of repeated searches, are from calculations in our DFT code, another code. The quickest 26 of 28 steps that were searched afresh in both codes had the same sort of outcome, though in one a search found only a part of the path. Their r²SCAN+rVV10 barriers and other energies differed by a mean 0.018 eV (under 2%), and by at most 0.05 eV but for two reaction energies (0.13 and 0.28 eV), whose searches probably found different products. The other 2 weren't compared. RPBE has no dispersion term, so can put a state that dispersion binds, as it does a large adsorbed molecule, far too high. The methods' agreement is therefore also counted without it. A value “on a cluster” is a hybrid's on the slab, corrected to the named method on a cluster that is cut from it, and so isn't independent of that hybrid's."], "members": [{"member": "H₂O", "note": "Its own record lists a doubt.", "r²SCAN+rVV10": 0.51, "HSE06-D3(BJ)": 0.78, "rev-vdW-DF2": 0.57, "RPBE": 1.54, "ωB97M-V on a cluster": 0.83}, {"member": "none", "note": "Its own record lists a doubt.", "r²SCAN+rVV10": 0.95, "HSE06-D3(BJ)": 1.07, "rev-vdW-DF2": 0.95, "RPBE": 1.46, "ωB97M-V on a cluster": 1.08}], "agreement": {"margin": 0.03, "all methods but RPBE and ωB97M-V on a cluster": {"on_each_member's_sign": {"agree": 2, "disagree": 0}, "on_each_pair's_order": {"agree": 1, "disagree": 0}}, "all methods": {"on_each_member's_sign": {"agree": 2, "disagree": 0}, "on_each_pair's_order": {"agree": 0, "disagree": 1}}, "HSE06-D3(BJ) against r²SCAN+rVV10": {"on_each_member's_sign": {"agree": 2, "disagree": 0}, "on_each_pair's_order": {"agree": 1, "disagree": 0}, "mean_difference": 0.195, "mean_absolute_difference_as_percent_of_the_mean_size": 26.7, "mean_absolute_difference_in_changes_between_members_as_percent_of_their_mean_size": 34.1}, "rev-vdW-DF2 against r²SCAN+rVV10": {"on_each_member's_sign": {"agree": 2, "disagree": 0}, "on_each_pair's_order": {"agree": 1, "disagree": 0}, "mean_difference": 0.03, "mean_absolute_difference_as_percent_of_the_mean_size": 4.1, "mean_absolute_difference_in_changes_between_members_as_percent_of_their_mean_size": 13.6}, "RPBE against r²SCAN+rVV10": {"on_each_member's_sign": {"agree": 2, "disagree": 0}, "on_each_pair's_order": {"agree": 0, "disagree": 1}, "mean_difference": 0.77, "mean_absolute_difference_as_percent_of_the_mean_size": 105.5, "mean_absolute_difference_in_changes_between_members_as_percent_of_their_mean_size": 118.2}, "ωB97M-V on a cluster against r²SCAN+rVV10": {"on_each_member's_sign": {"agree": 2, "disagree": 0}, "on_each_pair's_order": {"agree": 1, "disagree": 0}, "mean_difference": 0.225, "mean_absolute_difference_as_percent_of_the_mean_size": 30.8, "mean_absolute_difference_in_changes_between_members_as_percent_of_their_mean_size": 43.2}}}, {"quantity": "the adsorption energy, in eV", "methods_and_checks": ["Plane-wave PAW DFT on slabs in VASP 6.6.1, with no zero-point terms. A learned potential proposed the structures, r²SCAN+rVV10 converged them, and any other method is a single point on those. Where 17 saddles from the same search were set against experiments, mostly for small molecules on silicon and metals, r²SCAN+rVV10's energy from the gas was off by 0.38 eV on average (70% of their mean size), and too low in 16. Against seven measured activation energies of eliminations from silanes, halodisilanes and germanes in the gas, r²SCAN+rVV10 with zero-point terms was off by 0.18 eV on average (8%), and missed our mark on the changes between like reactions (0.28 eV off, or about 100% of their mean size). On those molecules ωB97M-V (7%) and CCSD(T) (5%) met our marks. The highest step of one atom's removal didn't predict the measured activation energies of eight whole etches of Si and SiO₂, and missed our mark. Three of those, all by halogens or their atoms, had a stage for which no path to a stable product was found, and the other five were off by 0.8 eV on average (about 80%). These checks, and any counts of repeated searches, are from calculations in our DFT code, another code. The quickest 26 of 28 steps that were searched afresh in both codes had the same sort of outcome, though in one a search found only a part of the path. Their r²SCAN+rVV10 barriers and other energies differed by a mean 0.018 eV (under 2%), and by at most 0.05 eV but for two reaction energies (0.13 and 0.28 eV), whose searches probably found different products. The other 2 weren't compared. RPBE has no dispersion term, so can put a state that dispersion binds, as it does a large adsorbed molecule, far too high. The methods' agreement is therefore also counted without it. A value “on a cluster” is a hybrid's on the slab, corrected to the named method on a cluster that is cut from it, and so isn't independent of that hybrid's."], "members": [{"member": "H₂O", "note": "Its own record lists a doubt.", "r²SCAN+rVV10": -1.0, "HSE06-D3(BJ)": -0.9, "rev-vdW-DF2": -0.9, "RPBE": -0.21, "ωB97M-V on a cluster": -0.87}, {"member": "none", "note": "Its own record lists a doubt.", "r²SCAN+rVV10": -0.53, "HSE06-D3(BJ)": -0.49, "rev-vdW-DF2": -0.48, "RPBE": -0.15, "ωB97M-V on a cluster": -0.47}], "agreement": {"margin": 0.03, "all methods but RPBE and ωB97M-V on a cluster": {"on_each_member's_sign": {"agree": 2, "disagree": 0}, "on_each_pair's_order": {"agree": 1, "disagree": 0}}, "all methods": {"on_each_member's_sign": {"agree": 2, "disagree": 0}, "on_each_pair's_order": {"agree": 1, "disagree": 0}}, "HSE06-D3(BJ) against r²SCAN+rVV10": {"on_each_member's_sign": {"agree": 2, "disagree": 0}, "on_each_pair's_order": {"agree": 1, "disagree": 0}, "mean_difference": 0.07, "mean_absolute_difference_as_percent_of_the_mean_size": 9.2, "mean_absolute_difference_in_changes_between_members_as_percent_of_their_mean_size": 12.8}, "rev-vdW-DF2 against r²SCAN+rVV10": {"on_each_member's_sign": {"agree": 2, "disagree": 0}, "on_each_pair's_order": {"agree": 1, "disagree": 0}, "mean_difference": 0.075, "mean_absolute_difference_as_percent_of_the_mean_size": 9.8, "mean_absolute_difference_in_changes_between_members_as_percent_of_their_mean_size": 10.6}, "RPBE against r²SCAN+rVV10": {"on_each_member's_sign": {"agree": 2, "disagree": 0}, "on_each_pair's_order": {"agree": 1, "disagree": 0}, "mean_difference": 0.585, "mean_absolute_difference_as_percent_of_the_mean_size": 76.5, "mean_absolute_difference_in_changes_between_members_as_percent_of_their_mean_size": 87.2}, "ωB97M-V on a cluster against r²SCAN+rVV10": {"on_each_member's_sign": {"agree": 2, "disagree": 0}, "on_each_pair's_order": {"agree": 1, "disagree": 0}, "mean_difference": 0.095, "mean_absolute_difference_as_percent_of_the_mean_size": 12.4, "mean_absolute_difference_in_changes_between_members_as_percent_of_their_mean_size": 14.9}}}, {"quantity": "the reaction energy, in eV", "methods_and_checks": ["Plane-wave PAW DFT on slabs in VASP 6.6.1, with no zero-point terms. A learned potential proposed the structures, r²SCAN+rVV10 converged them, and any other method is a single point on those. Where 17 saddles from the same search were set against experiments, mostly for small molecules on silicon and metals, r²SCAN+rVV10's energy from the gas was off by 0.38 eV on average (70% of their mean size), and too low in 16. Against seven measured activation energies of eliminations from silanes, halodisilanes and germanes in the gas, r²SCAN+rVV10 with zero-point terms was off by 0.18 eV on average (8%), and missed our mark on the changes between like reactions (0.28 eV off, or about 100% of their mean size). On those molecules ωB97M-V (7%) and CCSD(T) (5%) met our marks. The highest step of one atom's removal didn't predict the measured activation energies of eight whole etches of Si and SiO₂, and missed our mark. Three of those, all by halogens or their atoms, had a stage for which no path to a stable product was found, and the other five were off by 0.8 eV on average (about 80%). These checks, and any counts of repeated searches, are from calculations in our DFT code, another code. The quickest 26 of 28 steps that were searched afresh in both codes had the same sort of outcome, though in one a search found only a part of the path. Their r²SCAN+rVV10 barriers and other energies differed by a mean 0.018 eV (under 2%), and by at most 0.05 eV but for two reaction energies (0.13 and 0.28 eV), whose searches probably found different products. The other 2 weren't compared. RPBE has no dispersion term, so can put a state that dispersion binds, as it does a large adsorbed molecule, far too high. The methods' agreement is therefore also counted without it. A value “on a cluster” is a hybrid's on the slab, corrected to the named method on a cluster that is cut from it, and so isn't independent of that hybrid's. A relay comes back unchanged, so it can't change this energy. Any differences here only show which forms of the surface and the product each case's search found."], "members": [{"member": "H₂O", "note": "Its own record lists a doubt. It's to the lowest product found. The path's own is -0.22 eV in r²SCAN+rVV10.", "r²SCAN+rVV10": -0.28, "HSE06-D3(BJ)": -0.1, "rev-vdW-DF2": -0.14, "RPBE": 0.33}, {"member": "none", "note": "Its own record lists a doubt. It's to the lowest product found. The path's own is -0.22 eV in r²SCAN+rVV10.", "r²SCAN+rVV10": -0.27, "HSE06-D3(BJ)": -0.1, "rev-vdW-DF2": -0.14, "RPBE": 0.33}], "agreement": {"margin": 0.03, "all methods but RPBE": {"on_each_member's_sign": {"agree": 2, "disagree": 0}, "on_each_pair's_order": {"agree": 0, "disagree": 0, "too_close_to_tell": 1}}, "all methods": {"on_each_member's_sign": {"agree": 0, "disagree": 2}, "on_each_pair's_order": {"agree": 0, "disagree": 0, "too_close_to_tell": 1}}, "HSE06-D3(BJ) against r²SCAN+rVV10": {"on_each_member's_sign": {"agree": 2, "disagree": 0}, "on_each_pair's_order": {"agree": 0, "disagree": 0, "too_close_to_tell": 1}, "mean_difference": 0.175, "mean_absolute_difference_as_percent_of_the_mean_size": 63.6, "mean_absolute_difference_in_changes_between_members_as_percent_of_their_mean_size": null}, "rev-vdW-DF2 against r²SCAN+rVV10": {"on_each_member's_sign": {"agree": 2, "disagree": 0}, "on_each_pair's_order": {"agree": 0, "disagree": 0, "too_close_to_tell": 1}, "mean_difference": 0.135, "mean_absolute_difference_as_percent_of_the_mean_size": 49.1, "mean_absolute_difference_in_changes_between_members_as_percent_of_their_mean_size": null}, "RPBE against r²SCAN+rVV10": {"on_each_member's_sign": {"agree": 0, "disagree": 2}, "on_each_pair's_order": {"agree": 0, "disagree": 0, "too_close_to_tell": 1}, "mean_difference": 0.605, "mean_absolute_difference_as_percent_of_the_mean_size": 220.0, "mean_absolute_difference_in_changes_between_members_as_percent_of_their_mean_size": null}}}]}